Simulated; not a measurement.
{"formula": "NbVCrFe", "space_group": "F-43m", "property": "relaxed structure and formation energy", "method": {"name": "r²SCAN", "program": "dft", "known_error": "On magnetic metals in our tests, it missed measured formation enthalpies by 0.08 eV per atom and volumes by 2% on average. Its competing phases and elements may have used any of our builds. Put on one zero, their energies agreed within 0.13 meV per atom in nine of ten, but about one magnetic run in fifty ended in another state."}, "notes": ["A learned potential took the relaxation's first steps, and DFT finished it. No distortion of lower symmetry was looked for, except any that an order of spins or orbitals brings, so the crystal may be unstable against one.", "The hull is built from a list of measured and predicted phases of these elements, in the same method. Most of those were relaxed by a learned potential and then loosely by DFT, which in a few left the potential's cell as it was.", "In our tests the cohesive energies of 22 transition metals missed by 0.4 eV per atom on average, and a compound carries its elements' errors in proportion.", "The states at the Fermi level are averaged over about 0.1 eV.", "Our list of phases has no other structure of this formula, so none was compared.", "r²SCAN puts the magnetic metals Cr, Fe and Co too low in energy beside many of their compounds, so one that has been made can seem unstable, most of all where that element is among its competing phases. In our tests, the formation energies of CoSb, Co₂P, Zr₂Co, HfCo₂, FeGe, FeSi and Cr₃Si lay about 0.1 to 0.2 eV per atom above measured ones, but those of Pt's alloys with Cr or Fe (CrPt₃, FePt, FePt₃ and Fe₃Pt) lay about as far below.", "r²SCAN can give a metal moments that are too large, or that the real one lacks, and can choose the wrong order."], "structure": {"cell": {"a": 6.056}, "sites": [["Nb", "4a", 0, 0, 0], ["V", "4b", 0.5, 0.5, 0.5], ["Cr", "4c", 0.25, 0.25, 0.25], ["Fe", "4d", 0.75, 0.75, 0.75]], "relaxed_in": "r²SCAN", "before_relaxation": {"source": "a calculated one from the Alexandria database", "space_group": "F-43m", "cell": {"a": 5.972}, "sites": [["Nb", "4a", 0, 0, 0], ["V", "4b", 0.5, 0.5, 0.5], ["Cr", "4c", 0.25, 0.25, 0.25], ["Fe", "4d", 0.75, 0.75, 0.75]]}}, "values": {"formation_energy_eV_per_atom": 0.064, "energy_above_hull_meV_per_atom": 124, "cohesive_energy_eV_per_atom": 4.75, "band_gap_eV": 0.0, "states_at_fermi_level_per_eV_per_atom": 0.73, "unenhanced_sommerfeld_coefficient_mJ_per_K2_per_mol_of_atoms": 1.72, "density_g_per_cm3": 7.53, "volume_Å3_per_atom": 13.88, "magnetic_order": "ferrimagnetic", "kind_of_order_is_decided_in_this_method": true, "net_moment_μB_per_formula_unit": 1.09, "dimensions_of_bonding": 3, "is_polar": false, "nearest_neighbours_Å": {"Nb–Cr": 2.62, "Nb–Fe": 2.62, "V–Cr": 2.62}, "neighbours": {"Nb": "4 Cr at 2.62 Å, 4 Fe at 2.62 Å and 6 V at 3.03 Å", "V": "4 Cr at 2.62 Å, 4 Fe at 2.62 Å and 6 Nb at 3.03 Å", "Cr": "4 Nb at 2.62 Å, 4 V at 2.62 Å and 6 Fe at 3.03 Å", "Fe": "4 Nb at 2.62 Å, 4 V at 2.62 Å and 6 Cr at 3.03 Å"}, "lowest_mixture_of_other_formulas": [{"formula": "VFe2", "space_group": "I4/mmm", "share_of_atoms": 0.375, "formation_energy_eV_per_atom": -0.127, "structure_is_by_analogy": true}, {"formula": "Nb2V3Cr", "space_group": "R-3m", "share_of_atoms": 0.25, "formation_energy_eV_per_atom": -0.051, "structure_is_from": "Alexandria"}, {"formula": "Cr", "share_of_atoms": 0.208}, {"formula": "Nb", "share_of_atoms": 0.167}], "energy_above_that_mixture_meV_per_atom": 124}, "notes_on_the_results": {"notes": ["The formation energy is relative to bcc Nb, bcc V, antiferromagnetic bcc Cr and ferromagnetic bcc Fe."]}, "run_times": {"relaxation_and_ground_state": ["The learned potential PET-OMat, first guess at the structure, which DFT may not use (4 atoms): 8 s on 4 vCPUs (AMD EPYC).", "r²SCAN single point, 4 runs (spin-polarised): from 12 s (4 atoms, 9×9×9 k-mesh, light settings) to 2.6 min (8 atoms, 512 k-points, light settings) on 4 vCPUs, summing to 3.4 min.", "r²SCAN relaxation, 3 runs (4 atoms, 9×9×9 k-mesh): from 10 s (5 steps) to 23 s (spin-polarised, 7 steps) on 4 vCPUs (Intel Xeon), summing to 52 s.", "r²SCAN relaxation, 2 runs (4 atoms, 16×16×16 k-mesh, spin-polarised, 5 steps): 10 to 15 s each on 16 vCPUs (AMD EPYC).", "r²SCAN single point, 15 runs (light settings): from 6 s (4 atoms, 9×9×9 k-mesh, spin-polarised) to 39 s (8 atoms, 512 k-points, spin-polarised) on 4 vCPUs, summing to 4.3 min.", "r²SCAN single point with band energies (4 atoms, 16×16×16 k-mesh, bands at 132 k-points, spin-polarised): 43 s on 4 vCPUs (Intel Xeon).", "Together these used 44 vCPU-minutes."]}}